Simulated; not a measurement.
{"formula": "Ba2MnTeSe2", "space_group": "Pnma", "property": "magnetic ground state among collinear orders", "method": {"name": "r²SCAN+rVV10", "program": "dft", "known_error": "On insulators without a U in our tests, it told rightly whether a magnet has a net moment or is an antiferromagnet in 124 of 135, missed measured ordered moments by 0.4 μB on average, and gave an order to 9 of 22 that really have none. Its competing phases and elements may have used any of our builds. Put on one zero, their energies agreed within 0.13 meV per atom in nine of ten, but about one magnetic run in fifty ended in another state."}, "notes": ["The moments are spins alone, and a site's is that within a sphere whose radius is about 0.4 of its atom's shortest bond.", "A label such as Se1 counts that element's sites, in the structure's order.", "The values with spin–orbit coupling rest on a further run, with no atom moved and the spins started along c. All the others leave it out.", "Without a U, the gap in r²SCAN+rVV10 of a compound with moments on an open d shell can be several times too narrow."], "caution": "Some of these results are doubtful; see the notes after them.", "structure": {"cell": {"a": 9.248, "b": 4.597, "c": 18.074}, "sites": [["Ba", "4c", 0.0826, 0.25, 0.2122], ["Ba", "4c", 0.2274, 0.25, 0.9573], ["Mn", "4c", 0.1354, 0.25, 0.6371], ["Te", "4c", 0.0034, 0.25, 0.4016], ["Se", "4c", 0.1823, 0.25, 0.7734], ["Se", "4c", 0.3768, 0.25, 0.5733]], "relaxed_in": "r²SCAN+rVV10", "starting_structure": "a calculated one from the Materials Project"}, "values": {"magnetic_order": "antiferromagnetic", "kind_of_order_is_decided_in_this_method": true, "net_moment_μB_per_formula_unit": 0.0, "site_moments_μB": {"Mn": [4.17, -4.17], "Se1": [0.03, -0.03], "Se2": [0.03, -0.03]}, "with_spin_orbit": {"sizes_of_spin_moments_μB": {"Mn": 4.17}}, "without_it_on_the_same_k_points": {"sizes_of_spin_moments_μB": {"Mn": 4.17}}, "list_of_orders": [{"order": "the ground state's order (spins opposed in all of the Mn–Mn pairs at 4.61 Å, half at 6.02 Å and none at 6.17 Å)", "energy_meV_per_magnetic_atom": -40}, {"order": "spins opposed in all of the Mn–Mn pairs at 4.61 Å, half at 6.02 Å and half at 6.17 Å", "energy_meV_per_magnetic_atom": -40}, {"order": "spins opposed in all of the Mn–Mn pairs at 4.61 Å, half at 6.02 Å and all at 6.17 Å", "energy_meV_per_magnetic_atom": -39}, {"order": "spins opposed in none of the Mn–Mn pairs at 4.61 Å, all at 6.02 Å and all at 6.17 Å", "energy_meV_per_magnetic_atom": -12.1}, {"order": "parallel spins", "energy_meV_per_magnetic_atom": 0}]}, "ground_state": {"method": "r²SCAN+rVV10", "program": "dft", "energy_above_hull_meV_per_atom": 0}, "notes_on_the_results": {"notes": ["By their coarse meshes of k-points, the list's energies can be several meV off.", "Spins are opposed in all of the Mn–Mn pairs at 4.60 Å and in half at 6.01 Å. The spins form (010) layers 2.3 Å apart, two up and two down.", "This is the lowest state found from ten collinear starts. The list's distances and energies, per Mn, are from rougher runs with fewer k-points, on the structure relaxed from parallel spins. With the two compared states relaxed and with the full k-points, this state lies 42 meV per Mn below parallel spins. The list leaves out further states, from −8.5 up."]}}